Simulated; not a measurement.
{"formula": "Y6SnP2Se3", "space_group": "C2/m", "property": "Mössbauer parameters", "of": {"nucleus": "119Sn"}, "method": {"name": "r²SCAN", "program": "dft", "known_error": "In our tests its isomer shifts missed 27 measured ones by 0.12 mm/s on average, and its splittings were typically a quarter off, and too large for tin(II)."}, "notes": ["The parameters are for atoms at rest. Velocities are for the γ ray of 23.87 keV. The splitting has the sign of eQVzz, for the excited level's tabulated quadrupole moment Q of −132 mb (Stone, IAEA, INDC(NDS)-0833, 2021).", "The isomer shift is against CaSnO₃ or SnO₂, from the density at the nucleus by a straight line that is fitted to the measured shifts of 27 sites. How well it ranks similar crystals hasn't been tested.", "Spin–orbit coupling is left out, which can move the gradients at and beside Sn. In our tests it moved some heavy elements' by next to nothing, and Bi's in Bi₂Se₃ by over half."], "structure": {"cell": {"a": 17.981, "b": 4.101, "c": 8.288, "beta": 103.48}, "sites": [["Y", "4i", 0.1691, 0, 0.1016], ["Y", "4i", 0.1724, 0, 0.5726], ["Y", "4i", 0.4942, 0, 0.7419], ["Sn", "2a", 0, 0, 0], ["P", "4i", 0.3316, 0, 0.6631], ["Se", "2c", 0, 0, 0.5], ["Se", "4i", 0.334, 0, 0.1682]], "relaxed_in": "r²SCAN", "starting_structure": "a calculated one from the Alexandria database"}, "values": {"sites": {"Sn": {"isomer_shift_mm_per_s": 1.92, "quadrupole_splitting_mm_per_s": -0.17, "Vzz_1e21_V_per_m2": 1.91, "asymmetry": 0.66, "Vzz_axis": "along b"}}}, "ground_state": {"method": "r²SCAN", "program": "dft", "energy_above_hull_meV_per_atom": 30, "magnetic_order": "none"}, "notes_on_the_results": {"notes": ["At Sn, a coarser mesh of k-points changes the quadrupole splitting by 0.03 mm/s.", "By Löwdin's projections, Sn's valence shell holds 1.34 s and 3.37 p electrons, of which the p orbital along the axis of Vzz holds 1.08 electrons, and the two across it 1.14 each on average. These counts move charge from anions to cations, so they compare only between sites with like neighbours, and to about 0.03 electron. In our tests an imbalance of under 0.2 electron followed the gradient poorly. In a few test crystals an s electron was worth about +3.6 mm/s of shift, and a p electron −0.4."]}, "run_times": {"this_property": ["r²SCAN single point with electric field gradients, 2 runs (12 atoms): 14 s (288 k-points) and 23 s (756 k-points) on 16 vCPUs (AMD EPYC).", "r²SCAN single point (12 atoms, 288 k-points): 16 s on 16 vCPUs (AMD EPYC).", "Together these used 14 vCPU-minutes."]}}